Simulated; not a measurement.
{"formula": "K2NiIO6", "space_group": "C2/m", "property": "orbital make-up of the electronic states", "method": {"name": "r²SCAN, with Löwdin's projections of the states", "program": "our DFT code", "known_error": "In our tests on 61 crystals, our DFT code and VASP agreed within 0.05 eV on a centre and 1 point on a share nine times in ten, but another choice of orbitals often changes a share by 10 to 60% of itself, and typically moves a centre by 0.1 eV, or by 0.3 for an early metal's d and 0.7 for a metal's p."}, "notes": ["Our DFT code projects the states on free atoms' orbitals, made orthogonal by Löwdin's method, and our own script averages over energy, so counts and shares are approximate.", "A shell's centre is the mean energy of the middle 80% of its filled states, over all its element's atoms, and its marks are the means around their 10% and 90% points. Its count includes its share of the bonds, so a formally empty shell has one too.", "What a shell has below the lowest energy that is counted, as in the 2s bands of N, O and F, is left out, so its count can be short.", "Energies are from the valence-band top, and states are counted down to −12 eV, or −17 for K 3p. A shell may have gaps between its marks, so its centre is a mean and needn't be a level. Weight in a distant band can pull a mark far out, and the centre too.", "The shares of the highest filled and the lowest empty state are means over any states that are degenerate with them. Those within 0.3 eV can differ, since a flatter band nearby can outweigh that state.", "The rest of the states lies in shells that aren't named, such as most elements' outer s, or in no orbital, as between the atoms. Most metals' empty p shells aren't projected on, so their neighbours' counts and shares take in part of that weight.", "These states are calculated without spin–orbit coupling, which would split I 5p.", "The remaining notes are on the crystal's structure and ground state.", "r²SCAN can choose the wrong magnetic order, or give one to a crystal that really has none."], "caution": "The crystal's structure or ground state is in some doubt; see the notes after the results.", "structure": {"cell": {"a": 10.468, "b": 5.783, "c": 5.154, "beta": 98.43}, "sites": [["K", "4i", 0.3325, 0, 0.7928], ["Ni", "2a", 0, 0, 0], ["I", "2c", 0, 0, 0.5], ["O", "4i", 0.1493, 0, 0.3429], ["O", "8j", 0.0633, 0.215, 0.7709]], "relaxed_in": "r²SCAN", "starting_structure": "a calculated one from the Alexandria database"}, "values": {"filled_shells": {"K 3p": {"electrons_per_atom": 6.0, "centre_eV": -11.83, "lower_mark_eV": -11.9, "upper_mark_eV": -11.7}, "Ni 3d": {"electrons_per_atom": 8.1, "centre_eV": -2.36, "lower_mark_eV": -4.8, "upper_mark_eV": -0.7}, "I 5p": {"electrons_per_atom": 1.5, "centre_eV": -6.38, "lower_mark_eV": -6.9, "upper_mark_eV": -4.9}, "O 2p": {"electrons_per_atom": 4.9, "centre_eV": -2.83, "lower_mark_eV": -6.1, "upper_mark_eV": -0.9}}, "shares_within_0.3_eV_of_the_valence_band_top_percent": {"O 2p": 65, "Ni 3d": 33, "the rest": 2}, "shares_within_0.3_eV_of_the_conduction_band_bottom_percent": {"O 2p": 52, "Ni 3d": 44, "I 5p": 1, "the rest": 3}, "shares_of_the_highest_filled_state_percent": {"O 2p": 63, "Ni 3d": 35, "the rest": 2}, "shares_of_the_lowest_empty_state_percent": {"O 2p": 49, "Ni 3d": 46, "I 5p": 1, "the rest": 4}}, "ground_state": {"method": "r²SCAN", "program": "our DFT code", "energy_above_hull_meV_per_atom": 76, "magnetic_order": "antiferromagnetic"}, "notes_on_the_results": {"notes": ["The highest energy at which K 3p holds most of the states is −11.67 eV, and the next band begins 0.40 eV above that.", "The remaining notes are on the crystal's structure and ground state.", "The crystal's relaxation began in space group P-3m1 with 10 atoms in the primitive cell, and didn't keep that symmetry.", "Without a U, the gap in r²SCAN of a compound with moments on an open d shell can be several times too narrow."]}, "run_times": {"this_property": ["Our DFT code, r²SCAN single point with density of states (20 atoms, 75 k-points, 726-point k-mesh for the density of states, spin-polarised): 69 s on 16 vCPUs (Intel Xeon)."]}}